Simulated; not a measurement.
{"formula": "Cr2Cu2As3O", "space_group": "P4/nmm", "property": "electric field gradients and quadrupole couplings", "method": {"name": "r²SCAN+rVV10", "program": "dft", "known_error": "In our tests on 74 crystals, none a known magnet or with a U, 83 quadrupole couplings lay typically 10% from the measured ones, but small ones can be far off, and in four salts with nearly degenerate d orbitals Fe's Mössbauer splittings were mostly 1.6 to 3 times too large."}, "notes": ["The gradients are for atoms at rest. Vzz is the tensor's principal value of largest size. A coupling is the size of eQVzz/h, for the isotope's tabulated quadrupole moment Q (Stone, IAEA, INDC(NDS)-0833, 2021). A site's number counts its element's sites in the structure's order.", "The gradients are those of the magnetic state, whose order, uneven filling of the orbitals or slight distortion can give a site a gradient or an asymmetry that the structure's symmetry forbids. Where it makes a site's atoms differ, the largest is given. An NQR line leaves out the hyperfine field of that order, which would split it.", "The remaining notes are on the crystal's structure and ground state.", "r²SCAN+rVV10 can give a metal moments that are too large, or that the real one lacks, and can choose the wrong order."], "caution": "Some of these results are doubtful; see the notes after them.", "values": {"sites": {"Cr1": {"Vzz_1e21_V_per_m2": -0.57, "asymmetry": 0.0, "isotope": "53Cr", "quadrupole_coupling_size_MHz": 2.05, "highest_NQR_line_MHz": 1.03}, "Cr2": {"Vzz_1e21_V_per_m2": 3.29, "asymmetry": 0.0, "isotope": "53Cr", "quadrupole_coupling_size_MHz": 11.9, "highest_NQR_line_MHz": 5.96}, "Cu": {"Vzz_1e21_V_per_m2": 1.14, "asymmetry": 0.17, "Vzz_axis": "along c", "isotope": "63Cu", "quadrupole_coupling_size_MHz": 6.08, "highest_NQR_line_MHz": 3.06}, "As1": {"Vzz_1e21_V_per_m2": -11.7, "asymmetry": 0.0, "isotope": "75As", "quadrupole_coupling_size_MHz": 88.2, "highest_NQR_line_MHz": 44.1}, "As2": {"Vzz_1e21_V_per_m2": -5.1, "asymmetry": 0.0, "isotope": "75As", "quadrupole_coupling_size_MHz": 38.3, "highest_NQR_line_MHz": 19.2}, "As3": {"Vzz_1e21_V_per_m2": 1.64, "asymmetry": 0.0, "isotope": "75As", "quadrupole_coupling_size_MHz": 12.4, "highest_NQR_line_MHz": 6.18}, "O": {"Vzz_1e21_V_per_m2": -1.98, "asymmetry": 0.0, "isotope": "17O", "quadrupole_coupling_size_MHz": 1.23, "highest_NQR_line_MHz": 0.368}}}, "structure": {"origin_choice": 2, "cell": {"a": 3.831, "c": 17.221}, "sites": [["Cr", "2c", 0.25, 0.25, 0.117], ["Cr", "2c", 0.25, 0.25, 0.4734], ["Cu", "4f", 0.75, 0.25, 0.2477], ["As", "2a", 0.75, 0.25, 0], ["As", "2c", 0.25, 0.25, 0.3308], ["As", "2c", 0.25, 0.25, 0.8428], ["O", "2b", 0.75, 0.25, 0.5]], "relaxed_in": "r²SCAN+rVV10", "starting_structure": "a calculated one, made by putting other elements into a structure from the Materials Project or the Crystallography Open Database and relaxing it with the learned potential PET-OMat"}, "ground_state": {"method": "r²SCAN+rVV10", "program": "dft", "energy_above_hull_meV_per_atom": 224, "magnetic_order": "antiferromagnetic"}, "notes_on_the_results": {"notes": ["At Cu, a coarser mesh of k-points changes the gradient by 6%.", "By Löwdin's projections, Cu's d orbitals hold 9.70 electrons, and dxy + dx²−y² − (dxz + dyz)/2 − dz² is +0.03, with z along the axis of Vzz. These counts move charge from anions to cations, so they compare only between sites with like neighbours, and to about 0.03 electron. A positive imbalance makes Vzz more positive, but uneven p orbitals, which aren't counted, often outweigh it.", "At Cr1, Cr2, As1, As2, As3 and O, a coarser mesh of k-points may change the gradient by up to a quarter, or by 0.04 × 10²¹ V/m² where it is small.", "The remaining notes are on the crystal's structure and ground state.", "The crystal's relaxation moved far from the starting structure.", "The crystal's strongest bonds, judged by their lengths, formed layers before its relaxation, and now form a three-dimensional network."]}, "run_times": {"this_property": ["r²SCAN+rVV10 single point with electric field gradients, 2 runs (32 atoms, spin-polarised): 54 s (128 k-points) and 87 s (196 k-points) on 16 vCPUs (AMD EPYC).", "r²SCAN+rVV10 single point (32 atoms, 162 k-points, spin-polarised): 76 s on 16 vCPUs (AMD EPYC).", "Together these used 58 vCPU-minutes."]}}